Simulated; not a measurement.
{"formula": "Li6Ir2Ge", "space_group": "R-3m", "property": "Mössbauer parameters", "of": {"nucleus": "193Ir"}, "method": {"name": "r²SCAN", "program": "dft", "known_error": "These runs use's own PAW data, which differ from the ground state's."}, "notes": ["Spin–orbit coupling is left out, which can move the gradients at and beside Ir. In our tests it moved some heavy elements' by next to nothing, and Bi's in Bi₂Se₃ by over half."], "values": {"sites": {"Ir": {"isomer_shift_mm_per_s": 1.32, "quadrupole_splitting_mm_per_s": -2.84, "Vzz_1e21_V_per_m2": -18.4, "asymmetry": 0, "Vzz_axis": "along c (along its bonds to Ge and Ir)"}}}, "structure": {"cell": {"a": 7.515, "c": 7.374}, "sites": [["Li", "18f", 0.328, 0, 0], ["Ir", "6c", 0, 0, 0.1704], ["Ge", "3b", 0, 0, 0.5]], "relaxed_in": "r²SCAN", "starting_structure": "a calculated one from the Alexandria database"}, "ground_state": {"method": "r²SCAN", "program": "dft", "energy_above_hull_meV_per_atom": 67, "magnetic_order": "none"}, "notes_on_the_results": {"notes": ["The parameters are for atoms at rest. Velocities are for the γ ray of 73 keV. The splitting has the sign of eQVzz, for the ground level's tabulated quadrupole moment Q of +751 mb (Stone, IAEA, INDC(NDS)-0833, 2021).", "At Ir, a coarser mesh of k-points changes the quadrupole splitting by 0.16 mm/s.", "By Löwdin's projections in the DFT code, Ir's d orbitals hold 8.41 electrons, and dxy + dx²−y² − (dxz + dyz)/2 − dz² is +0.54, with z along the axis of Vzz. These counts move charge from anions to cations, so they compare only between sites with like neighbours, and to about 0.03 electron. A positive imbalance makes Vzz more positive, but uneven p orbitals, which aren't counted, often outweigh it.", "The isomer shift is against Ir metal, from the density at the nucleus by a straight line that is fitted to the measured shifts of 7 sites. So few sites make the known error itself unsure, and five of them are complex ions, which we calculated in salts of our own choice."]}, "run_times": {"this_property": ["r²SCAN single point with electric field gradients (9 atoms, 3,993 k-points): 70 s on 4 vCPUs (Intel Xeon).", "r²SCAN single point with electric field gradients on a coarser k-mesh as a check (9 atoms, 2,000 k-points): 21 s on 4 vCPUs (Intel Xeon).", "r²SCAN single point (9 atoms, 10×10×10 k-mesh): 9 s on 4 vCPUs (AMD EPYC).", "Together these used 6.7 vCPU-minutes."]}}